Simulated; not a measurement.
{"series": "The hops that limit the travel of guests with a vacancy of As in zinc-blende GaAs, at the charge -2", "what_changes": "the guest", "about": "These values are gathered from the members' own records, and the series may have further members that aren't given here. A pair of members is compared in the methods that have both. The methods disagree on it if two put it in opposite orders, each by more than any stated margin, and it's otherwise too close to tell if one is within that margin. Signs are counted likewise. A percentage is null where the mean size is within the margin. Agreement between methods doesn't show that they're right.", "quantities": [{"quantity": "the migration volume, in Å³", "methods_and_checks": ["Plane-wave PAW DFT, from supercells' stresses, with each method on its own lattice. This kind missed its check against measurements. The main methods missed five measured migration volumes, all small, by 93% of their mean size on average. Only one was in a host with a gap, germanium, where r²SCAN has the right sign but over twice the size. No saddle's anisotropy was checked. A migration volume can depend on the supercell's size, mostly in oxides and Ge. In r²SCAN a larger supercell changed 13 of 77 migration volumes by over 10% and 0.5 Å³, with a median of 19% among those. Ten of them were among the 32 in oxides, and two among the five in Ge."], "members": [{"member": "S on a site of As paired with a vacancy of As", "note": "The atom that moves most is As.", "r²SCAN": -10.1, "HSE06": -11.4, "PBEsol": -10.3}, {"member": "Se on a site of As paired with a vacancy of As", "note": "The atom that moves most is As.", "r²SCAN": -9.7, "HSE06": -11.1, "PBEsol": -9.7}, {"member": "Te on a site of As paired with a vacancy of As", "note": "The atom that moves most is As.", "r²SCAN": -8.9, "HSE06": -9.9, "PBEsol": -8.7}], "agreement": {"margin": 0.7, "all methods": {"on_each_member's_sign": {"agree": 3, "disagree": 0}, "on_each_pair's_order": {"agree": 2, "disagree": 0, "too_close_to_tell": 1}}, "HSE06 against r²SCAN": {"on_each_member's_sign": {"agree": 3, "disagree": 0}, "on_each_pair's_order": {"agree": 2, "disagree": 0, "too_close_to_tell": 1}, "mean_difference": -1.23, "mean_absolute_difference_as_percent_of_the_mean_size": 12.9, "mean_absolute_difference_in_changes_between_members_as_percent_of_their_mean_size": 33.3}, "PBEsol against r²SCAN": {"on_each_member's_sign": {"agree": 3, "disagree": 0}, "on_each_pair's_order": {"agree": 2, "disagree": 0, "too_close_to_tell": 1}, "mean_difference": 0.0, "mean_absolute_difference_as_percent_of_the_mean_size": 1.4, "mean_absolute_difference_in_changes_between_members_as_percent_of_their_mean_size": 33.3}}}]}